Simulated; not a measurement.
{"formula": "FrAuO2", "space_group": "Cmcm", "property": "Mössbauer parameters", "of": {"nucleus": "197Au"}, "method": {"name": "r²SCAN+rVV10", "program": "dft", "known_error": "Those of linear gold(I) were 11 to 38% too small, and those of square-planar gold(III) up to 1.9 mm/s off, most of all where the measured one is near zero."}, "notes": ["Spin–orbit coupling is left out, which can move the gradients at and beside Au. In our tests it moved some heavy elements' by next to nothing, and Bi's in Bi₂Se₃ by over half.", "The remaining notes are on the crystal's structure and ground state.", "Nearly all the compounds of Fr from which the hull is built are copies of like elements' compounds, so a missing competing phase is likelier than usual.", "In our tests on compounds of Rh, Ir, Pd, Pt or Au with oxygen or a halogen, the gap in r²SCAN+rVV10 was typically 30 to 50% narrower than HSE06's, which may itself be too wide."], "structure": {"cell": {"a": 5.185, "b": 12.739, "c": 6.046}, "sites": [["Fr", "4c", 0, 0.1927, 0.25], ["Au", "4c", 0, 0.4977, 0.25], ["O", "8f", 0, 0.3964, 0.5043]], "relaxed_in": "r²SCAN+rVV10", "starting_structure": "a guess, made by putting other elements into another crystal's structure, with its cell estimated from like compounds, by learned potentials and a fit to DFT's volumes"}, "values": {"sites": {"Au": {"isomer_shift_mm_per_s": null, "quadrupole_splitting_mm_per_s": -1.67, "Vzz_1e21_V_per_m2": -14.6, "asymmetry": 0.72, "Vzz_axis": "along c"}}}, "ground_state": {"method": "r²SCAN+rVV10", "program": "dft", "energy_above_hull_meV_per_atom": 0, "magnetic_order": "none"}, "notes_on_the_results": {"notes": ["The parameters are for atoms at rest. Velocities are for the γ ray of 77.3 keV. The splitting has the sign of eQVzz, for the ground level's tabulated quadrupole moment Q of +547 mb (Stone, IAEA, INDC(NDS)-0833, 2021).", "At Au the isomer shift comes out as +2.28 mm/s.", "By Löwdin's projections in the DFT code, Au's d orbitals hold 9.00 electrons, and dxy + dx²−y² − (dxz + dyz)/2 − dz² is +0.39, with z along the axis of Vzz. These counts move charge from anions to cations, so they compare only between sites with like neighbours, and to about 0.03 electron. A positive imbalance makes Vzz more positive, but uneven p orbitals, which aren't counted, often outweigh it.", "The isomer shift is against a source in Pt, from the density at the nucleus by a straight line that is fitted to the measured shifts of 12 sites. It misses those by nearly a fifth of their range, so the shift isn't given as a value."]}, "run_times": {"this_property": ["r²SCAN+rVV10 single point with electric field gradients (8 atoms, 200 k-points): 13 s on 4 vCPUs (Intel Xeon).", "r²SCAN+rVV10 single point (8 atoms, 200 k-points): 14 s on 4 vCPUs (AMD EPYC).", "Together these used 1.8 vCPU-minutes."]}}